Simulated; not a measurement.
{"material": "amorphous Si₈₅Ge₁₅ oxide", "family": "silicate glasses and oxynitrides", "design": {"base": "Si", "second": "Ge", "second_percent": 15, "third": null, "third_percent": 0, "fourth": null, "fourth_percent": 0, "nitrogen": 0}, "nominal_atomic_percent": {"Ge": 5.0, "O": 66.67, "Si": 28.33}, "method": "One cell of this glass, which learned potentials quenched from the melt and DFT then relaxed. One cell's values scatter about the glass's. Springs kept the hot anions from pairing. So fast a quench leaves more disorder than a real glass has, and the composition may really crystallise or unmix. VASP then calculated the cells in r²SCAN+rVV10 at one k-point, without spin. A learned potential proposes how the ions follow a strain or a field, and directions in which it slides are pinned. That can leave one cell's modulus a fifth too high. The moduli are Voigt's averages, an upper bound. Neighbours are counted within 1.32 times the cation's usual distance to its three nearest anions, and their means are over the cations. The mean bond length averages each kind of bond's median. The formation energy is from the elements' crystals and molecules, with no correction. The electrons' responses are plain r²SCAN's. The spectrum is of independent electrons on a finer mesh, with the empty bands raised by HSE06's shift. Tauc's line is fitted where α is 30,000 to 100,000 per cm, and no gap is given where it ends well below the cells' lowest transitions. The index is at 633 nm, from ε∞ in a finite field, with that spectrum's dispersion.", "check_against_measurements": {"summary": "Against measurements on dense films and bulk glasses of oxides and oxynitrides, this method's mean error, and its root-mean-square error in a change, were: density 1% low and 5% (45 cases); Young's modulus 18% low and 21% (29 cases); index 1% high and 3% (34 cases); dielectric constant κ 3% low and 37% (76 cases); Tauc gap 13% low and 23% (31 cases, and 1 with no value). Over amorphous materials of all sorts, they were 1% high and 2% for 50 bond lengths, and 1% high and 13% for 53 coordination numbers. No formation energy or thermal conductivity was compared.", "properties": {"density": {"bar": "met", "least_change_taken_as_resolved": "12%"}, "Young's modulus": {"bar": "missed, with an error in a change of 21% (23% among films), against a bar of 11% and 64% for predicting no change", "least_change_taken_as_resolved": "26%"}, "refractive index": {"bar": "missed, with an error in a change of 4.1% among films, against a bar of 3.5% and 19% for predicting no change", "least_change_taken_as_resolved": "7%"}, "dielectric constant κ": {"bar": "missed, with an error in a change of 37% (45% among films), against a bar of 15% and 90% for predicting no change", "least_change_taken_as_resolved": "57%"}, "Tauc gap": {"bar": "missed, with an error in a change of 23%, against a bar of 9% and 39% for predicting no change", "least_change_taken_as_resolved": "26%"}, "mean bond length": {"bar": "missed, with an error in a change of 2.7% among films, against a bar of 2% and 22% for predicting no change", "least_change_taken_as_resolved": "4%"}, "mean coordination number": {"bar": "missed, with an error in a change of 13% (15% among films), against a bar of 10% and 69% for predicting no change", "least_change_taken_as_resolved": "17%"}}}, "atoms_in_the_cell": {"Ge": 5, "O": 66, "Si": 28}, "density_g_per_cm3": 2.354, "youngs_modulus_gpa": 66.98, "mean_coordination": 4.03, "mean_bond_length_angstrom": 1.638, "formation_energy_ev_per_atom": -2.757, "bulk_modulus_gpa": 42.048, "shear_modulus_gpa": 27.128, "failures": [], "structure_from_the_learned_potential": {"cubic_cell_side_angstrom": 11.595, "positions_angstrom": {"Ge": [[3.479, 10.582, 2.191], [7.739, 8.068, 6.971], [0.571, 7.693, 9.168], [3.698, 3.642, 0.176], [10.583, 5.208, 8.41]], "O": [[7.446, 6.953, 8.273], [2.663, 11.581, 3.41], [3.046, 11.108, 0.585], [0.478, 2.668, 9.324], [7.755, 0.634, 6.004], [9.349, 5.253, 0.48], [7.549, 9.674, 2.845], [1.05, 10.731, 6.213], [5.769, 10.308, 4.696], [3.835, 9.53, 6.251], [3.681, 1.952, 11.44], [10.21, 1.145, 9.599], [8.957, 7.12, 6.123], [10.58, 10.946, 7.781], [8.126, 0.143, 8.564], [8.099, 7.224, 1.785], [8.928, 4.752, 8.178], [2.964, 8.953, 2.509], [3.318, 4.967, 8.164], [11.547, 8.423, 10.596], [9.424, 8.064, 3.817], [11.019, 8.797, 5.84], [1.796, 1.637, 1.61], [2.126, 2.965, 7.103], [4.53, 6.855, 2.63], [4.618, 6.352, 10.035], [2.004, 6.841, 9.633], [10.718, 0.635, 0.286], [6.749, 7.488, 3.983], [6.087, 8.384, 6.478], [6.965, 0.649, 3.482], [10.353, 11.559, 5.247], [0.041, 1.584, 6.871], [6.641, 2.798, 5.021], [10.174, 9.665, 0.896], [9.541, 10.072, 9.978], [10.848, 3.039, 11.488], [0.548, 10.939, 2.112], [5.93, 10.902, 7.273], [4.284, 7.094, 5.159], [0.197, 1.426, 3.692], [2.913, 4.296, 1.651], [3.721, 7.429, 7.794], [2.501, 4.642, 10.887], [9.747, 0.018, 2.666], [0.361, 5.208, 0.905], [9.098, 2.008, 4.224], [2.127, 5.307, 5.786], [6.961, 6.22, 11.315], [4.381, 3.828, 6.045], [1.108, 8.967, 8.089], [11.473, 4.204, 7.325], [11.069, 6.874, 8.048], [6.765, 4.9, 6.639], [5.213, 10.698, 2.199], [11.364, 6.467, 4.949], [1.983, 6.712, 3.514], [8.286, 9.724, 6.944], [2.438, 6.823, 0.986], [11.023, 5.3, 10.084], [1.271, 0.928, 10.75], [6.509, 4.703, 9.22], [5.31, 4.209, 11.499], [1.883, 7.936, 5.843], [9.088, 7.712, 11.031], [5.74, 5.109, 4.233]], "Si": [[7.538, 11.183, 7.196], [1.385, 6.468, 4.968], [0.814, 9.177, 6.537], [11.363, 1.691, 10.638], [5.841, 5.391, 10.526], [6.407, 10.745, 3.279], [7.431, 5.321, 8.054], [7.601, 1.55, 4.679], [10.081, 8.984, 11.03], [5.886, 4.129, 5.514], [5.42, 9.845, 6.173], [1.288, 0.639, 2.775], [0.631, 2.805, 7.759], [5.365, 6.648, 3.994], [11.312, 0.067, 6.535], [2.999, 7.358, 2.395], [7.963, 8.127, 3.089], [10.764, 4.625, 11.54], [10.177, 7.599, 5.163], [2.992, 4.258, 6.752], [10.252, 0.891, 3.927], [2.419, 0.981, 0.245], [8.401, 6.57, 0.349], [9.644, 11.381, 9.043], [3.396, 6.348, 8.98], [1.954, 5.292, 0.717], [10.672, 11.132, 1.407], [3.567, 7.944, 6.311]]}}, "structure_relaxed_by_dft": {"cubic_cell_side_angstrom": 11.587, "positions_angstrom": {"Ge": [[3.471, 10.577, 2.2], [7.724, 8.056, 6.968], [0.579, 7.69, 9.163], [3.695, 3.634, 0.196], [10.581, 5.204, 8.395]], "O": [[7.442, 6.947, 8.283], [2.671, 0.008, 3.417], [3.027, 11.085, 0.588], [0.47, 2.664, 9.299], [7.757, 0.629, 6.004], [9.341, 5.244, 0.47], [7.543, 9.676, 2.834], [1.05, 10.719, 6.193], [5.764, 10.291, 4.687], [3.821, 9.518, 6.238], [3.685, 1.945, 11.448], [10.197, 1.14, 9.602], [8.944, 7.104, 6.123], [10.567, 10.938, 7.77], [8.114, 0.134, 8.566], [8.098, 7.217, 1.787], [8.924, 4.748, 8.172], [2.953, 8.955, 2.546], [3.31, 4.948, 8.17], [11.55, 8.431, 10.591], [9.412, 8.073, 3.824], [11.008, 8.781, 5.847], [1.782, 1.632, 1.601], [2.124, 2.952, 7.087], [4.529, 6.859, 2.613], [4.617, 6.343, 10.029], [2.004, 6.831, 9.634], [10.746, 0.63, 0.287], [6.742, 7.493, 3.981], [6.071, 8.374, 6.476], [6.959, 0.658, 3.49], [10.343, 11.533, 5.228], [0.026, 1.581, 6.844], [6.64, 2.8, 5.039], [10.169, 9.66, 0.901], [9.54, 10.057, 9.966], [10.86, 3.04, 11.474], [0.544, 10.929, 2.144], [5.918, 10.896, 7.267], [4.282, 7.081, 5.145], [0.195, 1.442, 3.696], [2.917, 4.307, 1.67], [3.711, 7.408, 7.779], [2.494, 4.624, 10.886], [9.733, 0.045, 2.653], [0.361, 5.213, 0.905], [9.096, 2.019, 4.238], [2.123, 5.308, 5.798], [6.962, 6.214, 11.298], [4.379, 3.84, 6.037], [1.114, 8.966, 8.083], [11.461, 4.198, 7.3], [11.071, 6.87, 8.034], [6.755, 4.924, 6.629], [5.205, 10.709, 2.195], [11.349, 6.458, 4.937], [1.987, 6.697, 3.512], [8.276, 9.714, 6.938], [2.437, 6.83, 0.98], [11.024, 5.304, 10.071], [1.286, 0.933, 10.718], [6.504, 4.687, 9.215], [5.303, 4.211, 11.505], [1.878, 7.923, 5.834], [9.09, 7.703, 11.025], [5.745, 5.103, 4.215]], "Si": [[7.525, 11.171, 7.194], [1.379, 6.456, 4.964], [0.817, 9.164, 6.529], [11.364, 1.692, 10.622], [5.838, 5.38, 10.52], [6.402, 10.744, 3.275], [7.422, 5.318, 8.051], [7.597, 1.555, 4.688], [10.079, 8.977, 11.026], [5.883, 4.139, 5.508], [5.407, 9.839, 6.166], [1.29, 0.648, 2.788], [0.626, 2.796, 7.733], [5.364, 6.644, 3.979], [11.301, 0.057, 6.519], [2.993, 7.359, 2.395], [7.958, 8.129, 3.086], [10.763, 4.628, 11.529], [10.164, 7.586, 5.165], [2.99, 4.252, 6.751], [10.243, 0.899, 3.926], [2.419, 0.973, 0.24], [8.396, 6.564, 0.349], [9.634, 11.369, 9.036], [3.393, 6.338, 8.976], [1.957, 5.295, 0.721], [10.67, 11.125, 1.413], [3.566, 7.929, 6.298]]}}, "run_times": ["melt and quench on the learned potential PET-MAD-S 1.6 (with VASP's single points, to correct its pressure), 6 runs (99 atoms): 6,805 to 8,438 s each on 4 vCPUs (AMD EPYC).", "r²SCAN+rVV10 relaxation in VASP, 6 runs (99 atoms): 420 to 980 s each on 16 vCPUs (AMD EPYC).", "r²SCAN response to a field in VASP, 4 runs (99 atoms): 1,297 to 1,953 s each on 16 vCPUs (AMD EPYC).", "r²SCAN+rVV10 force constants in VASP, 4 runs (99 atoms): 643 to 1,640 s each on 16 vCPUs (AMD EPYC).", "r²SCAN+rVV10 elastic constants in VASP, 6 runs (99 atoms): 1,588 to 2,943 s each on 16 vCPUs (AMD EPYC).", "HSE06 levels in VASP, 4 runs (99 atoms): 151 to 218 s each on 16 vCPUs (AMD EPYC).", "r²SCAN optical spectrum in VASP, 4 runs (99 atoms): 483 to 1,256 s each on 16 vCPUs (AMD EPYC, Intel Xeon).", "r²SCAN response to a field in VASP (again, by damped steps, as the Born charges had missed their sum rule), 3 runs (99 atoms): 1,747 to 2,815 s each on 16 vCPUs (AMD EPYC, Intel Xeon)."]}